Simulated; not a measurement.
{"formula": "Ti4FeGe3", "space_group": "I4/mcm", "property": "altermagnetism and spin splitting", "method": {"name": "r²SCAN", "program": "dft", "known_error": "Its classing of a given order agreed with a second analysis for all 137 antiferromagnets in our tests, so it is as sure as the calculated order and structure."}, "notes": ["The remaining notes are on the crystal's structure and ground state.", "r²SCAN puts the magnetic metals Cr, Fe and Co too low in energy beside many of their compounds, so one that has been made can seem unstable, most of all where that element is among its competing phases.", "r²SCAN can give a metal moments that are too large, or that the real one lacks, and can choose the wrong order."], "values": {"is_altermagnet": false, "largest_spin_moment_within_a_sphere_μB": 2.78}, "structure": {"cell": {"a": 9.868, "c": 4.984}, "sites": [["Ti", "16k", 0.0813, 0.221, 0], ["Fe", "4b", 0, 0.5, 0.25], ["Ge", "4a", 0, 0, 0.25], ["Ge", "8h", 0.1559, 0.6559, 0]], "relaxed_in": "r²SCAN", "starting_structure": "a calculated one from the Alexandria database"}, "ground_state": {"method": "r²SCAN", "program": "dft", "energy_above_hull_meV_per_atom": 32, "magnetic_order": "antiferromagnetic"}, "notes_on_the_results": {"notes": ["In the calculated order, spins are parallel out to 4.98 Å, and opposed in all of the Fe–Fe pairs at 6.98 Å and in all at 7.41 Å. The real crystal's pattern can be another.", "It isn't an altermagnet, since a translation takes one spin's atoms to the other's, which makes the two spins' bands the same at every k-point. None of the orders that were searched is one."]}}